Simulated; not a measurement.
{"formula": "Mg2CrWO6", "space_group": "P2_1/c", "property": "refractive index and optical absorption", "method": {"name": "r²SCAN+U by independent particles, moved to HSE06's gap, without excitons, local fields, phonons or spin–orbit coupling", "program": "dft", "known_error": "We have no test on magnets, and in our tests on 54 other crystals with direct gaps over 1.2 eV, it missed the refractive index measured below the gap by 3% on average."}, "notes": ["In a magnet one shift for all transitions is crude, and those within an ion's own shell, which colour many such crystals, are missing. If p, d or f levels of W form a band edge, spin–orbit coupling mixes them, which can brighten a weak or forbidden transition, though not one that parity forbids.", "Spin–orbit coupling, which is left out, may change the gap and this spectrum.", "The onsets share the error of HSE06's gap. In our tests on 44 magnetic insulators of 3d metals, HSE06 missed the measured gap, mostly an edge of absorption, by 0.7 eV on average, and was usually too wide.", "Coordinates of k are in the reciprocal axes of the conventional cell.", "The remaining notes are on the crystal's structure and ground state.", "The gap in r²SCAN+U may be too narrow, but a U on Mo or W can also open a gap in a crystal that is really a metal.", "The magnetic orders were compared without spin–orbit coupling, which is strong on W, and can change which is lowest.", "r²SCAN+U can choose the wrong magnetic order, or give one to a crystal that really has none."], "caution": "Some of these results are doubtful; see the notes after them.", "structure": {"cell": {"a": 5.105, "b": 5.282, "c": 9.049, "beta": 124.13}, "sites": [["Mg", "4e", 0.2484, 0.0482, 0.7476], ["Cr", "2a", 0, 0, 0], ["W", "2d", 0.5, 0, 0.5], ["O", "4e", 0.126, 0.0765, 0.251], ["O", "4e", 0.2436, 0.6781, 0.0609], ["O", "4e", 0.3937, 0.1824, 0.0718]], "relaxed_in": "r²SCAN+U (U = 1 eV on Cr and 3 eV on W)", "starting_structure": "a calculated one from the Alexandria database"}, "values": {"refractive_index_at_long_wavelengths": 2.35, "electronic_permittivity": 5.52, "refractive_index_at_589_nm": 2.41, "refractive_index_at_589_nm_by_polarisation": {"perpendicular to the ab plane": 2.28, "along a": 2.46, "along b": 2.48}, "birefringence_at_long_wavelengths": 0.093, "birefringence_at_589_nm": 0.206, "abbe_number": null, "onset_of_direct_absorption_at_1_per_μm_eV": 1.44, "onset_above_band_gap_eV": 0.45, "onset_of_direct_absorption_at_10_per_μm_eV": 2.67, "direct_absorption_at_589_nm_per_μm": 3.5, "efficiency_of_an_ideal_solar_cell_0.5_μm_thick_by_direct_absorption_percent": 18.6}, "ground_state": {"method": "r²SCAN+U", "program": "dft", "energy_above_hull_meV_per_atom": 104, "magnetic_order": "ferromagnetic"}, "notes_on_the_results": {"notes": ["Every transition is moved down by 0.03 eV, which makes the least direct gap 1.34 eV, as in HSE06. The band gap in HSE06 is 0.99 eV, and without phonons nothing is absorbed between the two.", "The transition across r²SCAN+U's least direct gap, at a point near k = (0.25, 0.17, −0.08), is weak: its Kane energy 2|p|²/m is 0.02 eV, as a mean over polarisations. No transition at that point up to 3.0 eV higher has a mean Kane energy of 1 eV.", "The polarisations' onsets lie close together: their spread, from where one reaches 1 per μm to where all do, is 0.06 eV.", "Up to 8 eV, the mean ε₂, smoothed by 0.1 eV, has peaks of 1.1 at 1.9 eV, 4.6 at 3.0 eV, 5.1 at 5.0 eV and 5.0 at 5.9 eV.", "Light of 589 nm lies above the direct gap, so the index there is the real part of a complex one, which we haven't tested and which can change fast with the wavelength. The mean index rises by 0.3000 from 656 to 486 nm, for an Abbe number of 4.7, which doesn't count, since the crystal absorbs at or near those wavelengths.", "Sunlight (AM1.5G) offers 48.8 mA/cm² above the band gap of 0.99 eV, of which a film 500 nm thick on a mirror, with no reflection at its front, absorbs 29.4 by direct transitions. With only the radiative loss of a perfect absorber with that gap, a film's efficiency would be 18.6%. With so indirect a gap a real film also absorbs with a phonon's help, as silicon does, and could be far more efficient.", "HSE06 can hold up moments and open a false gap in a compound of a 4d or 5d metal that is really a metal, as many ruthenates and molybdates are.", "The remaining notes are on the crystal's structure and ground state.", "Another structure of this formula, one from the Materials Project in space group P1, lies 22 meV per atom below the crystal.", "The lowest calculated mixture of competing phases rests on the fitted energy of W, with which that metal's compounds are usually off by 0.1 eV for each of its atoms, and seldom by over 0.3. Alloys and other metal-rich compounds of W are left out in r²SCAN+U, and one of them might lower the mixture.", "The gap depends on the magnetic order: on the k-points of the final runs in r²SCAN+U, an order with opposed spins at +6.1 meV per Cr or W atom has a gap about 0.3 eV wider than the given order's."]}, "run_times": {"this_property": ["HSE06 single point with band energies, 2 runs (20 atoms, 36 k-points, bands at 8 k-points, spin-polarised): 51 to 58 s each on 16 vCPUs (AMD EPYC).", "PBEsol+U single point, 2 runs (20 atoms, 18 k-points, spin-polarised): 9 to 10 s each on 4 vCPUs (AMD EPYC).", "PBEsol+U search for the lowest filling of the orbitals (20 atoms, 18 k-points, spin-polarised, light settings): 85 s on 4 vCPUs (AMD EPYC).", "r²SCAN+U single point with independent-particle optics (20 atoms, 200 k-points, 100-point k-mesh for the optics, 158 bands, k·p interpolation between the k-points, spin-polarised): 53 s on 16 vCPUs (AMD EPYC).", "r²SCAN+U single point with independent-particle optics (20 atoms, 200 k-points, 1 k-point for the optics, 45 empty bands, spin-polarised): 50 s on 16 vCPUs (AMD EPYC).", "Together these used 63 vCPU-minutes."]}}